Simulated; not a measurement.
{"formula": "Ca2Ni4Ge3As", "space_group": "P4mm", "property": "Bader charges", "method": {"name": "r²SCAN, with Bader's analysis of the density", "program": "our DFT code", "known_error": "In our tests on over 100 crystals, our DFT code's and VASP's mean charges of an element differed by 0.01 e in the median, and by about 0.3 e at most, in perchlorates, where our DFT code's match a calculation with all the electrons."}, "notes": ["Sites are numbered by element in the order of the structure's list, and are given only where an element's atoms differ by 0.05 e or more.", "A Bader charge is not an oxidation state: in a salt it's usually smaller, and in an alloy it also counts how the atoms share the space.", "Our own script averages the atoms' charges, and gives any maximum of the density on a bond between two like atoms of a non-metal or metalloid to those atoms.", "Electrons between the atoms, as in an electride, count as an atom's unless the density has a maximum there."], "structure": {"cell": {"a": 4.052, "c": 9.949}, "sites": [["Ca", "1a", 0, 0, 0], ["Ca", "1b", 0.5, 0.5, 0.4983], ["Ni", "2c", 0.5, 0, 0.2482], ["Ni", "2c", 0.5, 0, 0.7494], ["Ge", "1a", 0, 0, 0.3683], ["Ge", "1a", 0, 0, 0.6312], ["Ge", "1b", 0.5, 0.5, 0.8649], ["As", "1b", 0.5, 0.5, 0.1295]], "relaxed_in": "r²SCAN", "starting_structure": "a calculated one, made by putting other elements into a structure from the Materials Project or the Crystallography Open Database and relaxing it with the learned potential PET-OMat"}, "values": {"mean_charges_e": {"Ca": 1.41, "Ni": -0.23, "Ge": -0.38, "As": -0.75}, "charges_of_unlike_sites_e": {"Ni1": -0.17, "Ni2": -0.3, "Ge1": -0.41, "Ge2": -0.41, "Ge3": -0.32}, "mean_basin_volumes_Å3": {"Ca": 13.2, "Ni": 14.3, "Ge": 19.5, "As": 21.4}}, "ground_state": {"method": "r²SCAN", "program": "our DFT code", "energy_above_hull_meV_per_atom": 13, "magnetic_order": "none"}, "run_times": {"this_property": ["Our DFT code, r²SCAN single point with Bader charges (10 atoms, 576 k-points): 64 s on 4 vCPUs (AMD EPYC)."]}}